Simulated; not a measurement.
{"formula": "Sr2YTaO6", "space_group": "C2/m", "property": "spin–orbit splittings at the band edges", "method": {"name": "r²SCAN with spin–orbit coupling", "program": "dft", "known_error": "In our tests on 11 semiconductors with no atom heavier than tellurium, r²SCAN's split-off energies were typically 5% under the measured ones (in Carrier and Wei, arXiv:cond-mat/0403409), while its gaps are usually too narrow, and its spin splittings have had only one test against measurement (Sakano et al., arXiv:1205.3005)."}, "notes": ["The bands, and so the gap, were made self-consistent with spin–orbit coupling, with no atom moved.", "The crystal has an inversion, which with time reversal keeps every level twofold, so no band's spins are split.", "Coordinates of k are in the reciprocal axes of the conventional cell.", "The remaining notes are on the crystal's structure and ground state.", "In a wide-gap oxide of Ti, V, Nb, Ta, Mo or W, the gap in r²SCAN is typically 0 to 15% below the measured edge of absorption, by our tests."], "structure": {"cell": {"a": 10.05, "b": 5.848, "c": 5.878, "beta": 125.07}, "sites": [["Sr", "4i", 0.2481, 0, 0.7352], ["Y", "2a", 0, 0, 0], ["Ta", "2d", 0, 0.5, 0.5], ["O", "4i", 0.2665, 0, 0.1781], ["O", "8j", 0.0493, 0.2617, 0.316]], "relaxed_in": "r²SCAN", "starting_structure": "a calculated one from the Alexandria database"}, "values": {"r²SCAN_gap_without_the_coupling_eV": 4.34, "r²SCAN_gap_with_the_coupling_eV": 4.3, "valence_top_at": "zone-boundary point k = (1, 0, 0)", "conduction_bottom_at": "Γ", "valence_spin_splitting_meV": 0, "valence_spin_splitting_coefficient_α_eV_Å": 0, "conduction_spin_splitting_meV": 0, "conduction_spin_splitting_coefficient_α_eV_Å": 0}, "measured": ["Measured on Sr2YTaO6 (P21/c): band gap 4.7 eV (powder, diffuse reflectance).", "Measured on Sr2YTaO6 (P21/c): optical gap 4.7 eV (at room temperature, from the onset of optical absorption)."], "ground_state": {"method": "r²SCAN", "program": "dft", "energy_above_hull_meV_per_atom": 7, "magnetic_order": "none"}, "notes_on_the_results": {"notes": ["Without the coupling, neither edge is a threefold level that lies clear of the other bands, so no split-off energy is given.", "The remaining notes are on the crystal's structure and ground state.", "The crystal lies 7 meV per atom above another structure of this formula, a measured one (COD 2100266) in space group P2_1/c."]}, "run_times": {"this_property": ["r²SCAN+SOC single point with band energies (10 atoms, 4×4×4 k-mesh, with a search for the band edges over many further k-points): 10 s on 16 vCPUs (AMD EPYC)."]}}